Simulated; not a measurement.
{"formula": "NaAgSrBr4", "space_group": "Imma", "property": "relaxed structure and formation energy", "method": {"name": "r²SCAN+rVV10", "program": "dft"}, "notes": ["A learned potential took the relaxation's first steps, and DFT finished it. No distortion of lower symmetry was looked for, except any that an order of spins or orbitals brings, so the crystal may be unstable against one.", "The hull is built from a list of measured and predicted phases of these elements, in the same method. Most of those were relaxed by a learned potential and then loosely by DFT, which in a few left the potential's cell as it was.", "In our tests the cohesive energies of 22 transition metals missed by 0.4 eV per atom on average, and a compound carries its elements' errors in proportion.", "A label such as Br1 counts that element's sites, in the structure's order.", "The formation energy is relative to bcc Na, fcc Ag, fcc Sr (ferromagnetic in r²SCAN+rVV10, unlike the real metal; the moments lower that metal by about 8 meV per Sr atom) and solid Br₂.", "Our list of phases has no other structure of this formula, so none was compared.", "r²SCAN+rVV10 puts Cu's and Ag's filled d levels too high, so such a compound's gap is typically 1 to 2 eV too narrow, and can close."], "structure": {"cell": {"a": 8.319, "b": 8.963, "c": 11.805}, "sites": [["Na", "4c", 0.25, 0.25, 0.25], ["Ag", "4e", 0, 0.25, 0.6552], ["Sr", "4a", 0, 0, 0], ["Br", "8h", 0, 0.0206, 0.2547], ["Br", "8i", 0.2467, 0.25, -0.0009]], "relaxed_in": "r²SCAN+rVV10", "before_relaxation": {"source": "a calculated one from the Alexandria database", "space_group": "Imma", "cell": {"a": 8.548, "b": 9.001, "c": 12.213}, "sites": [["Na", "4c", 0.25, 0.25, 0.25], ["Ag", "4e", 0, 0.25, 0.6471], ["Sr", "4a", 0, 0, 0], ["Br", "8h", 0, 0.0158, 0.2492], ["Br", "8i", 0.2449, 0.25, 0.0016]]}}, "values": {"formation_energy_eV_per_atom": -1.621, "energy_above_hull_meV_per_atom": 58, "cohesive_energy_eV_per_atom": 3.36, "band_gap_eV": 3.36, "gap_is_direct": true, "least_direct_gap_eV": 3.36, "density_g_per_cm3": 4.06, "volume_Å3_per_atom": 31.43, "magnetic_order": "none", "dimensions_of_bonding": 3, "is_polar": false, "nearest_neighbours_Å": {"Ag–Br": 2.65, "Na–Br": 2.92, "Sr–Br": 3.01}, "neighbours": {"Na": "6 Br (4 at 2.92 and 2 at 2.96 Å) [NaBr₆ octahedron]", "Ag": "4 Br (2 at 2.65 and 2 at 2.79 Å) [AgBr₄ tetrahedron, angles 98 to 133°]", "Sr": "6 Br (2 at 3.01 and 4 at 3.04 Å) [SrBr₆ octahedron, angles 85 to 95°]", "Br1": "1 Ag at 2.65 Å, 2 Na at 2.92 Å and 1 Sr at 3.01 Å", "Br2": "1 Ag at 2.79 Å, 1 Na at 2.96 Å and 2 Sr at 3.04 Å"}, "lowest_mixture_of_other_formulas": [{"formula": "Sr2AgBr5", "space_group": "C2/c", "share_of_atoms": 0.571, "formation_energy_eV_per_atom": -1.929, "structure_is_by_analogy": true}, {"formula": "NaBr", "space_group": "Fm-3m", "share_of_atoms": 0.286, "formation_energy_eV_per_atom": -1.8, "structure_is_from": "the Materials Project"}, {"formula": "AgBr", "space_group": "Fm-3m", "share_of_atoms": 0.143, "formation_energy_eV_per_atom": -0.436, "structure_is_from": "the Materials Project"}], "energy_above_that_mixture_meV_per_atom": 58}, "notes_on_the_results": {"notes": ["Through its 6 Br, Na shares edges with 2 Na and 4 Sr, and corners with 6 Ag. Through its 4 Br, Ag shares corners with 6 Na and 6 Sr. Through its 6 Br, Sr shares edges with 4 Na and 2 Sr, and corners with 6 Ag.", "No moments survive from a start with parallel spins.", "The band gap is direct, at Γ."], "on_the_method": {"known_error": "On compounds with a large volume per atom in our tests, it missed measured formation enthalpies by 0.06 eV per atom and volumes by 1.7% on average. Its competing phases and elements may have used any of our builds. Put on one zero, their energies agreed within 0.13 meV per atom in nine of ten, but about one magnetic run in fifty ended in another state."}}, "run_times": {"relaxation_and_ground_state": ["The learned potential PET-MAD, first guess at the structure, which DFT may not use (14 atoms): 20 s on 4 vCPUs (Intel Xeon).", "r²SCAN+rVV10 single point (14 atoms, 3×3×3 k-mesh, spin-polarised): 32 s on 4 vCPUs (Intel Xeon).", "r²SCAN+rVV10 single point (14 atoms, 108 k-points): 22 s on 16 vCPUs (Intel Xeon).", "r²SCAN+rVV10 relaxation (14 atoms, 3×3×3 k-mesh, 6 steps): 8 s on 16 vCPUs (Intel Xeon).", "r²SCAN+rVV10 single point with band energies (14 atoms, 3×3×3 k-mesh, bands at 55 k-points): 10 s on 16 vCPUs (Intel Xeon).", "r²SCAN+rVV10 single point with band energies (14 atoms, 3×3×3 k-mesh, bands at 4 k-points): 6 s on 4 vCPUs (AMD EPYC).", "Together these used 15 vCPU-minutes."]}}